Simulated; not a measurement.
{"formula": "Sr3Cu2Si4", "space_group": "C2/m", "property": "optical response and colour of a metal", "method": {"name": "r²SCAN", "program": "dft", "known_error": "In our tests on 21 metals, its reflectance near 633 nm missed the measured one by 4 percentage points in the median, but by 19 to 28 in copper, TiN and AuAl₂, and in an earlier test by 38 in VN."}, "notes": ["The spectrum is that of independent particles, without local fields or spin–orbit coupling. The free electrons' damping isn't calculated, but taken as 0.1 eV. The transitions between bands are smeared by 0.1 eV, and their lifetimes, which would smooth peaks and dips, are left out.", "A reflectance is a flat surface's at normal incidence, and the colour is that of its mirror reflection in daylight. They and ε are means over polarisations. The film is free-standing and has that mean ε, and the sunlight is AM1.5G. The sphere is far smaller than the wavelength, and a value for a range is a mean over photon energy. The dip is the lowest clear local minimum from 390 to 750 nm, and its place is only rough.", "r²SCAN puts the filled d bands of Cu too high, so any transitions from them begin too low, in a true metal by some tenths of an eV.", "The lowest plasmon is taken as the first energy at which ε₁ rises through zero with an ε₂ under 2, or under 5 if that zero is sharp. The strongest peak of energy loss can lie far higher. Over 8 eV ε₁ often grazes zero, so the plasmon can be many eV wide, and another zero could have counted. Its energy hasn't been tested against measurement."], "values": {"unscreened_plasma_energy_of_free_electrons_eV": 3.29, "least_unscreened_plasma_energy_over_polarisations_eV": 1.79, "polarisation_of_plasmon_and_onset": "in the direction in which the crystal conducts best", "lowest_plasmon_eV": 12.96, "interband_onset_eV": null, "reflectance_percent": {"450 nm": 33, "550 nm": 38, "633 nm": 39, "650 nm": 39}, "permittivity_at_633_nm": {"ε1": 3.9, "ε2": 11}, "dip_in_reflectance": {"wavelength_nm": 440, "reflectance_percent": 33}, "interband_ε2": {"0.5 eV": 13, "0.75 eV": 22, "1 eV": 13, "1.25 eV": 11, "1.5 eV": 10, "2 eV": 11, "3 eV": 11, "5 eV": 6.5}, "colour_CIELAB": {"L*": 68, "a*": 1, "b*": 4, "C*": 4}, "sunlight_absorbed_by_an_opaque_piece_percent": 58, "daylight_through_a_10_nm_film_percent": 44, "width_of_hyperbolic_range_eV": 0.0, "absorption_of_a_small_sphere_in_water_um2_per_um3": {"400 to 700 nm": 15, "700 to 1350 nm": 8.0}, "mean_interband_ε2_from_800_to_2500_nm": 14}, "structure": {"cell": {"a": 11.802, "b": 4.043, "c": 8.561, "beta": 94.62}, "sites": [["Sr", "2a", 0, 0, 0], ["Sr", "4i", 0.3347, 0, 0.3358], ["Cu", "4i", 0.3902, 0, 0.7209], ["Si", "4i", 0.0546, 0, 0.3888], ["Si", "4i", 0.2811, 0, 0.9368]], "relaxed_in": "r²SCAN", "starting_structure": "a calculated one from the Alexandria database"}, "ground_state": {"method": "r²SCAN", "program": "dft", "energy_above_hull_meV_per_atom": 17, "magnetic_order": "none"}, "notes_on_the_results": {"notes": ["The free electrons' plasma energy is 3.29 eV (4.0 along b, 3.6 at 40° from c and 1.8 at 45° from a). The plasmon is given for light polarised in the direction in which the crystal conducts best. That polarisation's ε₁ first rises through zero at 1.72 eV, but with an ε₂ of 11 that is too damped to count as a plasmon. The lowest zero that is sharp, or has little loss, is the plasmon at 12.96 eV.", "Up to 8 eV, the mean ε₂ of the transitions between bands has local peaks of 22 at 0.8 eV and 12 at 3.5 eV. For light polarised in the direction in which the crystal conducts best, the ε₂ of the transitions between bands is already over 1 at 0.3 eV, the lowest energy that is looked at, so no onset is given. A clear window, in which it stays under 1 just above the plasmon, is looked for only where the plasmon lies under 5 eV.", "At 633 nm, by axis, ε is 1.5 + 11i along b, 2.2 + 18i at 25° from c and 7.9 + 4.7i at 30° from a. Depending on the polarisation, the reflectance runs from 27 to 50%, a contrast of 23 points.", "The absorption of a small sphere of it in water has no strong, clear peak between 0.5 and 5 eV, but rises to 73 μm² per μm³ by 5 eV. The sphere's plasmon needs ε₁ near −3.5 and a small ε₂.", "From 3.28 eV to 5.90 eV, ε₁ is negative for one polarisation and positive for another, and that is the widest of several such stretches. But to count as hyperbolic it has to be larger in size than ε₂ in both, and no such range is 0.05 eV wide. Within that stretch it comes nearest at 4.92 eV, where ε is −2.5 + 5.7i along b and 4.0 + 7.8i at 36° from a."]}, "run_times": {"this_property": ["r²SCAN single point with independent-particle optics (9 atoms, 324 k-points, 116 bands, k·p interpolation between the k-points): 2.3 min on 4 vCPUs (AMD EPYC)."]}}